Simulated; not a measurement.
{"formula": "MgZnNiTi3O9", "space_group": "P3", "property": "band gap and magnetic moments under pressure", "method": {"name": "r²SCAN+U (U = 2.4 eV on Ni and 1.4 eV on Ti), from cells of slightly less and more volume with the shape and atoms relaxed, at 0 K", "program": "dft", "known_error": "In our tests of r²SCAN on nine mostly stiff crystals without moments, the gap's dE/d ln V was on average 1.0 eV from the measured one and its dE/dP 7 meV per GPa, though a soft crystal's error per GPa can be many times that, and those tests say nothing of a magnet's slopes."}, "notes": ["The remaining notes are on the crystal's structure and ground state.", "In our tests on oxides of divalent Mn or Ni, the gap in r²SCAN with a U was mostly too narrow, by up to 1.8 eV.", "r²SCAN+U can choose the wrong magnetic order, or give one to a crystal that really has none."], "caution": "Some of these results are doubtful; see the notes after them.", "values": {"gap_slope_with_pressure_meV_per_GPa": -4.1, "gap_slope_with_log_volume_eV": 0.78, "least_direct_gap_slope_with_log_volume_eV": 0.77, "log_moment_slope_with_log_volume": 0.01, "hydrostatic_bulk_modulus_GPa": 189}, "structure": {"cell": {"a": 5.058, "c": 13.861}, "sites": [["Mg", "1a", 0, 0, 0], ["Mg", "1b", "1/3", "2/3", 0.3322], ["Zn", "1a", 0, 0, 0.7125], ["Zn", "1c", "2/3", "1/3", 0.6578], ["Ni", "1b", "1/3", "2/3", 0.0379], ["Ni", "1c", "2/3", "1/3", 0.3705], ["Ti", "1a", 0, 0, 0.2089], ["Ti", "1a", 0, 0, 0.4971], ["Ti", "1b", "1/3", "2/3", 0.5406], ["Ti", "1b", "1/3", "2/3", 0.8325], ["Ti", "1c", "2/3", "1/3", 0.1638], ["Ti", "1c", "2/3", "1/3", 0.8743], ["O", "3d", 0.0175, 0.6473, 0.9338], ["O", "3d", 0.0201, 0.7049, 0.5988], ["O", "3d", 0.0357, 0.3522, 0.4397], ["O", "3d", 0.3141, 0.0166, 0.1071], ["O", "3d", 0.3518, 0.3141, 0.2665], ["O", "3d", 0.3705, 0.0176, 0.7746]], "relaxed_in": "r²SCAN+U (U = 2.4 eV on Ni and 1.4 eV on Ti)", "starting_structure": "a calculated one from the Materials Project"}, "ground_state": {"method": "r²SCAN+U", "program": "dft", "energy_above_hull_meV_per_atom": 12, "band_gap_eV": 3.46, "magnetic_order": "ferrimagnetic", "kind_of_order_is_decided_in_this_method": false}, "notes_on_the_results": {"notes": ["With 2% less and more volume (steps of 0.02 in ln V), and the shape and atoms relaxed, in the same magnetic order, the pressure changes by +3.95 and −3.61 GPa, which is a bulk modulus of 189 GPa. Each 1% of volume changes a by 0.27% and c by 0.45%.", "The r²SCAN+U gap changes by −17 meV when squeezed and by +14 meV when stretched, so dE/d ln V is 0.78 eV and dE/dP is −4.1 meV per GPa.", "The gap stays direct, so the least direct gap has nearly the same slope.", "The integral of the spin density's size, which is 0.14 μB per atom, changes by −0.02% when squeezed and by +0.02% when stretched, so d ln m/d ln V is 0.01.", "A slope of under 1 eV in the volume is within the method's error, so even its sign is unsure.", "The remaining notes are on the crystal's structure and ground state.", "The magnetic order is undecided, since the lowest states are too close to rank with confidence. Its opposed Ni moments are equal, as in an antiferromagnet, and it counts as ferrimagnetic only because no symmetry relates their sites."]}, "run_times": {"this_property": ["r²SCAN+U relaxation in a fixed cell, 5 runs (30 atoms, 144 k-points, spin-polarised): from 55 s (2 steps) to 1.8 min (5 steps) on 16 vCPUs (AMD EPYC), summing to 6.9 min.", "r²SCAN+U single point with band energies, 3 runs (30 atoms, 144 k-points, bands at 39 k-points, spin-polarised): 44 to 52 s each on 16 vCPUs (AMD EPYC), summing to 2.4 min.", "Together these used 2.5 vCPU-hours."]}}